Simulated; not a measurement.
{"formula": "AgIn2", "space_group": "Cmmm", "property": "electric field gradients and quadrupole couplings", "method": {"name": "r²SCAN", "program": "dft", "known_error": "In our tests on 74 crystals, 83 quadrupole couplings of various elements lay typically 10% from the measured ones, and within 25% four times in five, though small ones can be far off."}, "notes": ["The gradients are for atoms at rest. Vzz is the tensor's principal value of largest size. A coupling is the size of eQVzz/h, for the isotope's tabulated quadrupole moment Q (Stone, IAEA, INDC(NDS)-0833, 2021).", "Spin–orbit coupling is left out, which can move the gradients at and beside In. In our tests it moved some heavy elements' by next to nothing, and Bi's in Bi₂Se₃ by over half."], "caution": "Some of these results are doubtful; see the notes after them.", "values": {"sites": {"Ag": {"Vzz_1e21_V_per_m2": 1.63, "asymmetry": 0.09}, "In": {"Vzz_1e21_V_per_m2": 2.98, "asymmetry": 0.33, "Vzz_axis": "along a (towards a neighbouring In)", "isotope": "115In", "quadrupole_coupling_size_MHz": 55.6, "highest_NQR_line_MHz": 9.18}}}, "structure": {"cell": {"a": 3.294, "b": 13.131, "c": 3.117}, "sites": [["Ag", "2a", 0, 0, 0], ["In", "4j", 0, 0.3508, 0.5]], "relaxed_in": "r²SCAN", "starting_structure": "a calculated one from the Alexandria database"}, "ground_state": {"method": "r²SCAN", "program": "dft", "energy_above_hull_meV_per_atom": 34, "magnetic_order": "none"}, "notes_on_the_results": {"notes": ["By Löwdin's projections, In's p orbital along the axis of Vzz holds 0.65 electrons, and the two across it 0.70 each on average. These counts move charge from anions to cations, so they compare only between sites with like neighbours, and to about 0.03 electron. In our tests an imbalance of under 0.2 electron followed the gradient poorly.", "At Ag, a coarser mesh of k-points may change the gradient by up to a quarter, or by 0.04 × 10²¹ V/m² where it is small.", "The remaining notes are on the crystal's structure and ground state.", "The crystal's relaxation began in space group C2/m with 3 atoms in the primitive cell, and ended within 0.03 Å of the higher symmetry of space group Cmmm.", "The crystal lies 34 meV per atom above another structure of this formula, one built by analogy with a form of AuIn₂, in space group Fm-3m.", "Another structure of this formula, a measured one (COD 1509415) in space group I4/mcm, lies 15 meV per atom below the crystal."]}, "run_times": {"this_property": ["r²SCAN single point with electric field gradients, 2 runs (3 atoms): 13 s (6,000 k-points) and 19 s (14,580 k-points) on 16 vCPUs (AMD EPYC).", "r²SCAN single point (3 atoms, 3,264 k-points): 9 s on 16 vCPUs (AMD EPYC).", "Together these used 11 vCPU-minutes."]}}